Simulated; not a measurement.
{"fragment": "H2", "formula": "H2", "face": "CoSi₂(111)", "about": "Part of a network of reactions for the thermal atomic layer deposition of CoSi2 on itself. The slab was cut from the crystal at rev-vdW-DF2's lattice (a = 5.349 Å), and is 10.7 Å thick, with its lowest 50% of atoms held and Si outermost. In rev-vdW-DF2 it had the lowest surface energy of 18 endings of 9 low-index faces that aren't polar, each in its smallest cell, at chemical potentials midway between those of the film's equilibria with its two neighbouring solids. In rev-vdW-DF2's tests of this slab with Cl, CO and an adatom, a finer k-mesh than the energies' moved an energy of adsorption by up to 0.02 eV (1.6%), a wider cell (where the site was the same) by 0.01 eV (1.2%), and more held layers by 0.09 eV (7.5%), where the percentages are of those energies' mean size.", "method": "Plane-wave PAW DFT. rev-vdW-DF2 made the structures and vibrations, from starts that learned potentials proposed, and r²SCAN+rVV10, optB88-vdW and RPBE are single points on those structures. optB88-vdW is close kin to rev-vdW-DF2, so their agreement shows little, and RPBE has no dispersion, so it binds large fragments too weakly. A star marks what is adsorbed. Each fragment is alone in its cell on a clean face, where a film that grows is crowded and rough. Energies are electronic, with no zero-point energy unless they say so. The slab is Co36Si72, with its lowest 54 atoms held, in a cell of 1.12 nm² by 27.5 Å, with a dipole correction. Its k-mesh is 2×2 shifted for structures and 3×3 shifted for energies, which are extrapolated from a Gaussian smearing of 0.2 eV. Each energy had a search for lower electronic states. rev-vdW-DF2's also tested for a magnet, and the other methods have spin only where it found one. Free molecules and solids were relaxed in rev-vdW-DF2 too, in cells and meshes of their own, and each method has one cutoff for them and the slab. Atoms count as bonded within 1.22 times the sum of their covalent radii plus 0.1 Å, and hollows of different stacking aren't told apart. Wavenumbers are with the slab held still, so by the reduced mass the stretch of a bond to one of its atoms is too low, by up to about half where that atom is much the lighter.", "search": "The learned potential PET-MAD relaxed 40 starts, which were made by bringing the free molecule down onto the face, so a form that lies behind a barrier isn't among them. It then tried 16 changes to the lowest. Another learned potential relaxed 48 more starts. DFT relaxed 5 of the proposed structures.", "known_errors": ["Against 9 binding energies of H, O and small molecules on Ru, Rh and Ir, derived from measurements, the mean absolute error was 0.33 eV (29% of the mean size) in rev-vdW-DF2, 0.49 (43%) in r²SCAN+rVV10, 0.33 (29%) in optB88-vdW and 0.29 (25%) in RPBE. In rev-vdW-DF2, all of them were too strong. RPBE's error is mostly that of NH₃ and two alkanes, which it binds too weakly or not at all. In rev-vdW-DF2, 7 differences between them of over 0.2 eV (0.61 on average) were 25% off, and 100% had the right sign. So rev-vdW-DF2 missed our pass mark (0.2 eV and 25%, with differences under 50% off and 85% right in sign). Trends between faces are barely tested. No measured case had a halogen, a precursor or a large ligand, or was on Mo or a compound.", "A random 75 early fragments were searched again, about three times as hard and from another seed. In rev-vdW-DF2 that found a state over 0.1 eV lower (3% of a mean formation energy) in 6 of them, by at most 0.8 eV. The larger ones among them had had about 50 to 65 starts on PET-MAD, where later ones have 112."], "adsorption_energy_eV": {"reaction": "H2(g) → H2*", "rev-vdW-DF2": -0.05, "r²SCAN+rVV10": -0.04, "optB88-vdW": -0.06, "RPBE": 0.01, "range": "0.07 eV, of values near zero (0.02 eV without RPBE)", "signs": "too near zero to tell"}, "desorption": {"about": "Whole, by detailed balance with an ideal gas, assuming that every collision sticks with no barrier, on 15 sites a nm². It may react sooner. The adsorbate's atoms vibrate harmonically on a rigid slab, with imaginary modes and those under 50 cm⁻¹ raised to that, which understates the entropy of what is loosely bound.", "°C": [200, 300, 400], "rev-vdW-DF2_zero_point_change_on_adsorbing_eV": 0.03, "free_energy_of_adsorption_at_10_Pa_eV": {"rev-vdW-DF2": [0.61, 0.74, 0.86], "optB88-vdW": [0.6, 0.72, 0.85]}, "log10_rate_constant_per_s": {"rev-vdW-DF2": [11.2, 11.2, 11.1], "optB88-vdW": [11.1, 11.1, 11.0], "range": [0.1, 0.1, 0.1]}, "unbound_at_this_structure_or_too_weakly_bound_for_a_rate_in": ["r²SCAN+rVV10", "RPBE"]}, "in_rev-vdW-DF2": {"bonded": "no bond to the slab", "bonds_to_the_slab_Å": "none, and the nearest contact is 3.48 Å", "own_bonds_Å": {"H1–H2": 0.75}, "bader_charge_e": -0.01, "bader_charges_e": {"H1": -0.0, "H2": -0.01}, "work_function_eV": {"clean": 5.15, "with_it": 5.14}, "largest_move_of_a_slab_atom_Å": 0.0, "wavenumbers_cm-1": "69i 36 91 134 143 4272", "structure_Å": "H1 0.00 0.00 3.41; H2 -0.41 -0.27 2.84"}, "run_times": ["a search for a fragment's poses with the learned potential PET-MAD (110 atoms): 230 s on 16 vCPUs (AMD EPYC).", "relaxations with a learned potential, and not DFT (110 atoms): 2 s on one shared H100.", "rev-vdW-DF2 relaxation of a slab, 6 runs (108 to 110 atoms): 32 to 215 s each on 16 vCPUs (AMD EPYC).", "rev-vdW-DF2 single point on a slab, with a search for lower electronic states, 3 runs (108 to 110 atoms): 19 to 567 s each on 16 vCPUs (AMD EPYC).", "r²SCAN+rVV10 single point on a slab, with a search for lower electronic states, 2 runs (108 to 110 atoms): 115 to 273 s each on 16 vCPUs (AMD EPYC).", "optB88-vdW single point on a slab, with a search for lower electronic states, 2 runs (108 to 110 atoms): 45 to 61 s each on 16 vCPUs (AMD EPYC).", "RPBE single point on a slab, with a search for lower electronic states, 2 runs (108 to 110 atoms): 34 to 51 s each on 16 vCPUs (AMD EPYC).", "rev-vdW-DF2 force constants of an adsorbate by finite differences in the DFT code (110 atoms): 243 s on 16 vCPUs (AMD EPYC)."]}